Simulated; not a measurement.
{"formula": "NiS", "space_group": "P6_3/mmc", "property": "relaxed structure and ground state", "method": {"name": "r²SCAN+D3", "program": "dft", "in_general": "The crystal is relaxed with density functional theory in a plane-wave PAW code, using r²SCAN+D3, with spin. That is r²SCAN, a meta-GGA functional, with the D3(BJ) correction for dispersion forces. DFT starts from a learned potential's guess (PET-MAD or PET-OMat) where that lies near the starting structure, and from the starting structure too where the guess goes far. A few collinear magnetic orders are tried wherever a moment survives, and the relaxation keeps the starting symmetry unless such an order lowers it. All this is at 0 K, for perfectly ordered crystals, without zero-point energy, spin–orbit coupling or a Hubbard U. D3 adds an attraction between pairs of atoms, whose strength goes by their elements and their numbers of neighbours. It is used with Becke–Johnson damping and without its three-body term. D4 has one, but its pair terms differ too, since they depend on charges and have other fitted numbers. In the binding between layers, chains or molecules, that difference outweighed the triples in about half of 38 crystals that we compared. For some elements the pairs' strength can change abruptly with the number of neighbours, which put steps of up to 75 meV per atom in the energies of their measured crystals as we scaled the cells. Such steps turned up with Cr, Mn, Fe, Co, Ni, Ge, Mo, Tc, Ru, Pd, In, Sn, W, Re, Tl and Pb, though seldom with some of them."}, "notes": ["The dispersion term of r²SCAN+D3 can change abruptly with an atom's number of neighbours. As we scaled measured crystals' cells, this put steps of up to 15 meV per atom in the energies of some with Ni. We didn't check this crystal or its elements' references for such a step. One could make its cell and energy wrong."], "caution": "Some of these results are doubtful; see the notes after them.", "structure": {"cell": {"a": 3.446, "c": 5.372}, "sites": [["Ni", "2a", 0, 0, 0], ["S", "2c", "1/3", "2/3", 0.25]], "relaxed_in": "r²SCAN+D3", "starting_structure": "a measured one from the Crystallography Open Database", "before_relaxation": {"space_group": "P6_3/mmc", "cell": {"a": 3.439, "c": 5.351}, "sites": [["Ni", "2a", 0, 0, 0], ["S", "2c", "1/3", "2/3", 0.25]]}}, "values": {"volume_Å3_per_atom": 13.81, "density_g_per_cm3": 5.46, "formation_energy_eV_per_atom": -0.511, "band_gap_eV": 0.63, "least_direct_gap_eV": 0.96, "magnetic_order": "antiferromagnetic", "net_spin_moment_μB_per_formula_unit": 0.0, "largest_atomic_spin_moment_μB": 1.19}, "measured": ["Measured at 300 K: a = 3.439 Å and c = 5.351 Å (Trahan et al., Physical Review B, 1970; COD 9009240). The relaxed volume is 0.8% larger."], "notes_on_the_results": {"notes": ["Relaxed NiS: space group P6_3/mmc, 4 atoms in the primitive cell, 13.81 Å³ per atom, 5.46 g/cm³", "Neighbours: Ni has 6 S at 2.40 Å and 2 Ni at 2.69 Å [NiS₆ octahedron]. S has 6 Ni at 2.40 Å.", "Formation energy: −0.511 eV per atom, from ferromagnetic fcc Ni (space group Fm-3m) and orthorhombic S₈ (space group Fddd).", "D3's coefficients for Ni aren't steady in this crystal. As its lengths go from 85% to 102%, their change moves D3's energy by 9.9 meV per atom, by the program s-dftd3. In our tests of HSE06+D3, crystals in which it moved by over 8 meV per atom typically came out 2% larger in volume than in r²SCAN+rVV10, and others 3% smaller. So this cell and its energy may be false.", "Magnetism: antiferromagnetic, with no net moment. Spins are opposed in all of the Ni–Ni pairs at 2.69 Å and in none at 3.45 Å. The spins form alternating (001) layers, 2.7 Å apart. The moments within atomic spheres, whose radii are about 0.4 of each atom's shortest bond and so grow with it, are Ni ±1.19 μB.", "This is the lowest state found from 15 collinear starts. On one structure close to the final one, rougher runs with fewer k-points give the states these energies in meV per Ni, by the share of Ni–Ni pairs that are opposed: this order (all at 2.69 Å, none at 3.45 Å and all at 4.37 Å), −270; half at 2.69 Å, none at 3.45 Å and half at 4.37 Å, −155; none at 2.69 Å, 2/3 at 3.45 Å and 2/3 at 4.37 Å, −135; half at 2.69 Å, 2/3 at 3.45 Å and half at 4.37 Å, −125; parallel (0.9 μB on Ni), 0. With each relaxed and with the full k-points, this state lies 251 meV per Ni below the state without moments. The list leaves out further states, from −114 up. In the list, the states at −155, −135, −125 and 0 are metals.", "Band gap (r²SCAN+D3): 0.63 eV, indirect, from A to a point near k = (0.25, 0, 0.4). The least direct gap is 0.96 eV, at a point near k = (0.22, 0, 0.42). Here k is in the reciprocal axes of the conventional cell."], "on_the_method": {"caveats": ["D3's coefficients for Ni aren't steady in this crystal. As its lengths go from 85% to 102%, their change moves D3's energy by 9.9 meV per atom, by the program s-dftd3. In our tests of HSE06+D3, crystals in which it moved by over 8 meV per atom typically came out 2% larger in volume than in r²SCAN+rVV10, and others 3% smaller. So this cell and its energy may be false.", "D3's coefficients change steeply with this crystal's size, which may have given it a false cell, energy, modulus or magnetic order."]}}, "run_times": {"this_calculation": ["r²SCAN+D3 single point, 22 runs: from 4 s (4 atoms, 245 k-points, spin-polarised) to 16 s (8 atoms, 576 k-points, spin-polarised, light settings) on 4 vCPUs (AMD EPYC), summing to 2.6 min.", "r²SCAN+D3 relaxation, 5 runs (4 atoms, spin-polarised): from 8 s (486 k-points, 6 steps) to 14 s (847 k-points, 9 steps) on 4 vCPUs (AMD EPYC), summing to 53 s.", "r²SCAN+D3 relaxation, 5 runs (spin-polarised): from 10 s (4 atoms, 5,200 k-points, 4 steps) to 24 s (4 atoms, 5,200 k-points, 5 steps) on 16 vCPUs, summing to 72 s.", "r²SCAN+D3 single point with band energies, 3 runs (4 atoms, 847 k-points, spin-polarised): from 8 s (bands at 90 k-points) to 10 s (bands at 277 k-points) on 4 vCPUs (AMD EPYC), summing to 26 s.", "s-dftd3, D3 dispersion energies at several volumes (4 atoms): 1 s on 4 vCPUs (AMD EPYC).", "Together these used 35 vCPU-minutes."]}}